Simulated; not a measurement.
{"material": "Au(111) on SrMoO₄(001) (scheelite structure)", "family": "metal films on oxides and halides", "design": {"metal": "Au(111)", "substrate": "SrMoO4(001)"}, "interface": "Au(111) on SrMoO₄(001) (scheelite structure)", "metal_structure": "fcc", "model": "A clean film on a clean face, at 0 K. It is strained to a common cell with at least six of its atoms to a layer, and never to a smaller one or a multiple of that, even where the two lattices match, so it usually meets the face at many different sites. The work of adhesion is the work to part them, or twice the metal's surface energy if that is less. The contact angle follows from it by the Young–Dupré equation.", "method": "r²SCAN+rVV10 with PAW at 450 eV, in the DFT code. The learned potential PET-MAD searched for the face's reconstruction and the film's placing, and DFT relaxed the lowest that it found, with the ceramic's lower half held and the film's outer layers rigid. There is no dipole correction. Each material's crystal and surface energy, and an insulator's band edges, were calculated once beforehand, and aren't among this design's timed runs.", "check_against_measurements": {"summary": "The work of adhesion was compared with published wetting, mostly read at second hand (Harding 1970, Ogino 1973, Li 1992, Gladkikh 2015, and others). Nearly all is of liquid drops, whose works were divided by 0.78, the median ratio of the liquids' measured tensions to the calculated surface energies. On 46 pairs, changes were 0.73 J/m² off, against 0.84 for predicting none, but changes of substrate alone were no better than predicting none, and Fe, Co and Ni on silica came out about 1 J/m² too low. So the least change is supported only for a change of metal. A single contact angle, fitted to all pairs, does better, at 0.60. Pairs that reacted in the laboratory were left out, though some are allowed here, such as Ti on MgO. The angle was not scored, and the height and the barrier are unchecked. Three pairs that were found later, on Y₂O₃ and BaTiO₃, were missed by 0.4 to 0.6 J/m², and leave those figures nearly as they are. Only 16 of the listed crystals were compared, so the rest are unchecked, as are films of Sb, Bi and compounds.", "properties": {"work of adhesion": {"bar": "missed, with an error in a change of 0.73 J/m² where at most 0.45 was allowed, and 73% of signs right where 80% were needed", "least_change_taken_as_resolved": "0.8 J/m²"}}, "failed": {"a work of adhesion's change between two substrates": "an error in a change of 0.68 J/m², against a bar of 0.45 and 0.60 for predicting no change"}}, "known_limit": "The work to part is the strained film's, while the metal's surface energy is the unstrained one. The contact angle, the cap on the work of adhesion and any interface energy therefore mix the two, and may be biased where the strain changes the film's area by over 5%, as it does in this cell. The size of that bias wasn't calculated.", "warnings": ["There is no Hubbard U, and no spin unless the metal is a magnet, so electrons that pass to the oxide's cations are poorly described."], "work_of_adhesion_J_per_m2": 0.51, "work_to_part_J_per_m2": 0.51, "work_to_part_before_sides_relax_J_per_m2": 0.53, "work_to_part_by_PET_MAD_J_per_m2": 0.15, "given_back_as_sides_relax_J_per_m2": {"film": 0.0, "ceramic": 0.02}, "contact_angle_degrees": 126, "metal_surface_energy_J_per_m2": 1.22, "ceramic_surface_energy_mean_of_both_faces_J_per_m2": 0.67, "first_layer_above_highest_ceramic_atom_angstrom": 2.53, "first_layer_to_nearest_ceramic_atom": {"Au–O": {"least_angstrom": 2.58, "mean_angstrom": 3.01, "film_atoms": 15, "film_atoms_near_the_least": 6, "near_means_within_angstrom": 0.35}, "Au–Sr": {"least_angstrom": 3.48, "mean_angstrom": 4.04, "film_atoms": 15, "film_atoms_near_the_least": 5, "near_means_within_angstrom": 0.35}, "Au–Mo": {"least_angstrom": 3.68, "mean_angstrom": 4.19, "film_atoms": 15, "film_atoms_near_the_least": 6, "near_means_within_angstrom": 0.35}}, "in_the_top_angstrom_of_a_cell_of_the_bare_face": "2 O, 1 Sr and 1 Mo", "area_angstrom2": 116.0, "film_principal_strains": [0.0506, 0.0109], "angle_as_laid_between_film_shortest_in_plane_bond_and_face_shortest_repeat_degrees": 14.0, "k_mesh": [3, 3, 1], "electron_barrier_with_HSE06_edges_eV": 1.71, "ceramic_HSE06_gap_on_its_mesh_eV": 5.23, "barrier_range_over_the_middle_atoms_eV": 0.17, "barrier_definition": "The bulk's HSE06 conduction edge, lined up on the electrostatic potential at the slab's middle atoms, less the slab's r²SCAN+rVV10 Fermi level. The range is the span of those atoms' line-ups. That span is between single sites of a thin, relaxed slab, and isn't the mean's error. In 173 test designs the innermost atoms alone moved the mean by at most about 0.25 eV.", "bulk_HSE06_and_r2SCAN_edges_seconds_on_16_CPUs": 236, "crystals": ["SrMoO₄ is indexed in I41/a, with a = 5.385 Å, c = 11.894 Å, as DFT relaxed it. It started from the Crystallography Open Database's entry 4001303, which PET-MAD relaxed first."], "structure_relaxed_by_PET_MAD": {"cell_angstrom": [[10.769, 0.0, 0.0], [0.0, 10.769, 0.0], [0.0, 0.0, 31.358]], "elements": ["O", "O", "O", "O", "O", "O", "O", "O", "Sr", "Sr", "Sr", "Sr", "Mo", "Mo", "Mo", "Mo", "O", "O", "O", "O", "O", "O", "O", "O", "O", "O", "O", "O", "O", "O", "O", "O", "Sr", "Sr", "Sr", "Sr", "Mo", "Mo", "Mo", "Mo", "O", "O", "O", "O", "O", "O", "O", "O", "O", "O", "O", "O", "O", "O", "O", "O", "Sr", "Sr", "Sr", "Sr", "Mo", "Mo", "Mo", "Mo", "O", "O", "O", "O", "O", "O", "O", "O", "O", "O", "O", "O", "O", "O", "O", "O", "Sr", "Sr", "Sr", "Sr", "Mo", "Mo", "Mo", "Mo", "O", "O", "O", "O", "O", "O", "O", "O", "Au", "Au", "Au", "Au", "Au", "Au", "Au", "Au", "Au", "Au", "Au", "Au", "Au", "Au", "Au", "Au", "Au", "Au", "Au", "Au", "Au", "Au", "Au", "Au", "Au", "Au", "Au", "Au", "Au", "Au", "Au", "Au", "Au", "Au", "Au", "Au", "Au", "Au", "Au", "Au", "Au", "Au", "Au", "Au", "Au", "Au", "Au", "Au", "Au", "Au", "Au", "Au", "Au", "Au", "Au", "Au", "Au", "Au", "Au", "Au"], "positions_angstrom": [[0.824, 3.875, 5.501], [0.824, 9.26, 5.501], [6.209, 3.875, 5.501], [6.209, 9.26, 5.501], [4.562, 1.513, 5.5], [4.562, 6.898, 5.5], [9.947, 1.513, 5.5], [9.947, 6.898, 5.5], [2.694, 5.385, 6.461], [2.694, 0.0, 6.461], [8.079, 5.385, 6.461], [8.079, 0.0, 6.461], [0.002, 2.693, 6.497], [0.002, 8.078, 6.497], [5.386, 2.693, 6.497], [5.386, 8.078, 6.497], [4.092, 3.539, 7.417], [4.092, 8.924, 7.417], [9.476, 3.539, 7.417], [9.476, 8.924, 7.417], [1.297, 1.846, 7.415], [1.297, 7.231, 7.415], [6.682, 1.846, 7.415], [6.682, 7.231, 7.415], [4.119, 0.786, 8.418], [4.119, 6.171, 8.418], [9.503, 0.786, 8.418], [9.503, 6.171, 8.418], [1.269, 4.599, 8.419], [1.269, 9.984, 8.419], [6.654, 4.599, 8.419], [6.654, 9.984, 8.419], [2.693, 2.692, 9.389], [2.693, 8.077, 9.389], [8.078, 2.692, 9.389], [8.078, 8.077, 9.389], [0.001, 10.769, 9.388], [0.001, 5.384, 9.388], [5.386, 10.769, 9.388], [5.386, 5.384, 9.388], [4.629, 4.112, 10.367], [4.629, 9.497, 10.367], [10.014, 4.112, 10.367], [10.014, 9.497, 10.367], [0.756, 1.272, 10.367], [0.756, 6.657, 10.367], [6.14, 1.272, 10.367], [6.14, 6.657, 10.367], [3.452, 1.264, 11.437], [3.446, 6.651, 11.457], [8.833, 1.256, 11.442], [8.833, 6.64, 11.434], [1.935, 4.136, 11.44], [1.938, 9.517, 11.429], [7.323, 4.116, 11.44], [7.324, 9.503, 11.453], [0.0, 2.695, 12.368], [0.001, 8.077, 12.364], [5.385, 2.689, 12.377], [5.385, 8.074, 12.386], [2.696, 10.771, 12.419], [2.689, 5.387, 12.438], [8.082, 10.767, 12.432], [8.077, 5.382, 12.42], [1.438, 0.803, 13.394], [1.431, 6.185, 13.416], [6.82, 0.789, 13.412], [6.805, 6.163, 13.393], [3.96, 4.59, 13.403], [3.966, 9.982, 13.39], [9.332, 4.587, 13.404], [9.348, 9.978, 13.406], [1.389, 3.54, 14.368], [1.393, 8.924, 14.351], [6.761, 3.486, 14.426], [6.785, 8.9, 14.43], [4.006, 1.878, 14.413], [3.983, 7.242, 14.434], [9.39, 1.866, 14.39], [9.387, 7.242, 14.367], [0.03, 0.017, 15.372], [-0.029, 5.373, 15.386], [5.376, -0.011, 15.388], [5.402, 5.385, 15.386], [2.701, 2.738, 15.282], [2.659, 8.085, 15.292], [8.07, 2.648, 15.305], [8.112, 8.074, 15.302], [1.899, 1.553, 16.314], [1.806, 6.926, 16.322], [7.314, 1.408, 16.312], [7.346, 6.848, 16.306], [3.476, 3.964, 16.286], [3.431, 9.303, 16.301], [8.845, 3.845, 16.35], [8.946, 9.258, 16.317], [12.641, 10.113, 18.861], [9.79, 9.421, 18.834], [17.648, 8.744, 18.874], [14.849, 7.979, 18.869], [13.379, 12.972, 18.905], [10.488, 12.278, 18.864], [7.612, 11.587, 18.827], [15.532, 10.883, 18.867], [14.121, 15.873, 18.854], [11.256, 15.142, 18.863], [8.377, 14.486, 18.859], [16.252, 13.753, 18.847], [11.945, 7.231, 18.826], [9.114, 17.323, 18.866], [16.957, 16.605, 18.859], [14.302, 9.626, 21.189], [11.424, 8.891, 21.155], [8.556, 8.192, 21.176], [16.467, 7.481, 21.196], [15.029, 12.504, 21.192], [12.14, 11.765, 21.198], [9.264, 11.055, 21.164], [17.183, 10.37, 21.188], [15.751, 15.377, 21.191], [12.879, 14.645, 21.188], [9.999, 13.934, 21.189], [17.913, 13.234, 21.164], [13.591, 17.523, 21.167], [10.732, 16.807, 21.182], [7.853, 16.095, 21.179], [15.962, 9.125, 23.49], [13.09, 8.407, 23.49], [10.218, 7.689, 23.49], [7.346, 6.971, 23.49], [16.68, 11.997, 23.49], [13.808, 11.279, 23.49], [10.936, 10.561, 23.49], [8.064, 9.843, 23.49], [17.398, 14.869, 23.49], [14.526, 14.151, 23.49], [11.654, 13.433, 23.49], [8.782, 12.715, 23.49], [15.244, 17.023, 23.49], [12.372, 16.305, 23.49], [9.5, 15.587, 23.49], [12.611, 10.082, 25.858], [9.74, 9.364, 25.858], [17.637, 8.646, 25.858], [14.765, 7.928, 25.858], [13.329, 12.954, 25.858], [10.458, 12.236, 25.858], [7.586, 11.518, 25.858], [15.483, 10.8, 25.858], [14.047, 15.826, 25.858], [11.176, 15.108, 25.858], [8.304, 14.39, 25.858], [16.201, 13.672, 25.858], [11.893, 7.21, 25.858], [9.022, 17.262, 25.858], [16.919, 16.544, 25.858]]}, "structure_relaxed_by_DFT": {"cell_angstrom": [[10.769, 0.0, 0.0], [0.0, 10.769, 0.0], [0.0, 0.0, 31.358]], "elements": ["O", "O", "O", "O", "O", "O", "O", "O", "Sr", "Sr", "Sr", "Sr", "Mo", "Mo", "Mo", "Mo", "O", "O", "O", "O", "O", "O", "O", "O", "O", "O", "O", "O", "O", "O", "O", "O", "Sr", "Sr", "Sr", "Sr", "Mo", "Mo", "Mo", "Mo", "O", "O", "O", "O", "O", "O", "O", "O", "O", "O", "O", "O", "O", "O", "O", "O", "Sr", "Sr", "Sr", "Sr", "Mo", "Mo", "Mo", "Mo", "O", "O", "O", "O", "O", "O", "O", "O", "O", "O", "O", "O", "O", "O", "O", "O", "Sr", "Sr", "Sr", "Sr", "Mo", "Mo", "Mo", "Mo", "O", "O", "O", "O", "O", "O", "O", "O", "Au", "Au", "Au", "Au", "Au", "Au", "Au", "Au", "Au", "Au", "Au", "Au", "Au", "Au", "Au", "Au", "Au", "Au", "Au", "Au", "Au", "Au", "Au", "Au", "Au", "Au", "Au", "Au", "Au", "Au", "Au", "Au", "Au", "Au", "Au", "Au", "Au", "Au", "Au", "Au", "Au", "Au", "Au", "Au", "Au", "Au", "Au", "Au", "Au", "Au", "Au", "Au", "Au", "Au", "Au", "Au", "Au", "Au", "Au", "Au"], "positions_angstrom": [[0.824, 3.875, 5.501], [0.824, 9.26, 5.501], [6.209, 3.875, 5.501], [6.209, 9.26, 5.501], [4.562, 1.513, 5.5], [4.562, 6.898, 5.5], [9.947, 1.513, 5.5], [9.947, 6.898, 5.5], [2.694, 5.385, 6.461], [2.694, 0.0, 6.461], [8.079, 5.385, 6.461], [8.079, 0.0, 6.461], [0.002, 2.693, 6.497], [0.002, 8.078, 6.497], [5.386, 2.693, 6.497], [5.386, 8.078, 6.497], [4.092, 3.539, 7.417], [4.092, 8.924, 7.417], [9.476, 3.539, 7.417], [9.476, 8.924, 7.417], [1.297, 1.846, 7.415], [1.297, 7.231, 7.415], [6.682, 1.846, 7.415], [6.682, 7.231, 7.415], [4.119, 0.786, 8.418], [4.119, 6.171, 8.418], [9.503, 0.786, 8.418], [9.503, 6.171, 8.418], [1.269, 4.599, 8.419], [1.269, 9.984, 8.419], [6.654, 4.599, 8.419], [6.654, 9.984, 8.419], [2.693, 2.692, 9.389], [2.693, 8.077, 9.389], [8.078, 2.692, 9.389], [8.078, 8.077, 9.389], [0.001, 10.769, 9.388], [0.001, 5.384, 9.388], [5.386, 10.769, 9.388], [5.386, 5.384, 9.388], [4.629, 4.112, 10.367], [4.629, 9.497, 10.367], [10.014, 4.112, 10.367], [10.014, 9.497, 10.367], [0.756, 1.272, 10.367], [0.756, 6.657, 10.367], [6.14, 1.272, 10.367], [6.14, 6.657, 10.367], [3.452, 1.254, 11.419], [3.449, 6.642, 11.435], [8.835, 1.248, 11.425], [8.838, 6.631, 11.411], [1.933, 4.145, 11.423], [1.937, 9.526, 11.414], [7.322, 4.129, 11.42], [7.323, 9.512, 11.44], [0.001, 2.695, 12.368], [0.004, 8.081, 12.363], [5.388, 2.693, 12.373], [5.387, 8.078, 12.388], [2.695, 10.772, 12.416], [2.69, 5.389, 12.43], [8.083, 10.768, 12.43], [8.08, 5.384, 12.413], [1.441, 0.815, 13.384], [1.434, 6.199, 13.402], [6.823, 0.802, 13.401], [6.811, 6.178, 13.377], [3.959, 4.587, 13.389], [3.965, 9.978, 13.382], [9.331, 4.579, 13.39], [9.346, 9.974, 13.401], [1.393, 3.56, 14.319], [1.392, 8.946, 14.306], [6.758, 3.508, 14.366], [6.789, 8.92, 14.39], [4.015, 1.876, 14.357], [3.986, 7.233, 14.384], [9.393, 1.854, 14.349], [9.394, 7.231, 14.309], [0.045, 0.035, 15.391], [-0.032, 5.367, 15.389], [5.356, -0.011, 15.392], [5.425, 5.407, 15.387], [2.718, 2.759, 15.227], [2.652, 8.077, 15.239], [8.06, 2.649, 15.247], [8.132, 8.09, 15.247], [1.929, 1.59, 16.276], [1.796, 6.929, 16.266], [7.295, 1.429, 16.258], [7.38, 6.877, 16.267], [3.492, 3.981, 16.225], [3.421, 9.272, 16.268], [8.827, 3.836, 16.296], [8.976, 9.256, 16.263], [12.641, 10.089, 18.831], [9.805, 9.428, 18.796], [17.624, 8.746, 18.836], [14.858, 7.963, 18.826], [13.381, 12.934, 18.859], [10.484, 12.28, 18.814], [7.636, 11.566, 18.805], [15.545, 10.89, 18.826], [14.109, 15.858, 18.81], [11.258, 15.132, 18.816], [8.372, 14.504, 18.831], [16.247, 13.744, 18.813], [11.929, 7.226, 18.8], [9.116, 17.324, 18.834], [16.932, 16.587, 18.826], [14.301, 9.62, 21.1], [11.425, 8.879, 21.094], [8.55, 8.196, 21.085], [16.468, 7.474, 21.124], [15.028, 12.498, 21.116], [12.139, 11.758, 21.121], [9.265, 11.057, 21.095], [17.182, 10.37, 21.119], [15.742, 15.365, 21.118], [12.877, 14.637, 21.101], [10.004, 13.924, 21.107], [17.916, 13.238, 21.087], [13.592, 17.52, 21.087], [10.731, 16.792, 21.112], [7.843, 16.105, 21.105], [15.953, 9.118, 23.366], [13.082, 8.4, 23.366], [10.21, 7.682, 23.366], [7.338, 6.964, 23.366], [16.671, 11.99, 23.366], [13.799, 11.272, 23.366], [10.928, 10.554, 23.366], [8.056, 9.836, 23.366], [17.389, 14.862, 23.366], [14.517, 14.144, 23.366], [11.646, 13.426, 23.366], [8.774, 12.708, 23.366], [15.235, 17.015, 23.366], [12.364, 16.297, 23.366], [9.492, 15.579, 23.366], [12.603, 10.075, 25.733], [9.731, 9.357, 25.733], [17.629, 8.639, 25.733], [14.757, 7.921, 25.733], [13.321, 12.947, 25.733], [10.449, 12.229, 25.733], [7.577, 11.511, 25.733], [15.475, 10.793, 25.733], [14.039, 15.819, 25.733], [11.167, 15.101, 25.733], [8.295, 14.383, 25.733], [16.193, 13.665, 25.733], [11.885, 7.203, 25.733], [9.013, 17.255, 25.733], [16.911, 16.537, 25.733]]}, "run_times": ["search of a film's placings with PET-MAD (156 atoms): 101 s on 16 vCPUs (AMD EPYC).", "r²SCAN+rVV10 relaxation of a slab, 5 runs (60 to 156 atoms): 100 to 964 s each on 16 vCPUs (AMD EPYC).", "r²SCAN+rVV10 levels of a slab (156 atoms): 268 s on 16 vCPUs (AMD EPYC)."]}